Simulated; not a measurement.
{"material": "amorphous Ga₀.₈Al₀.₂O₁.₅ on monolayer MoTe₂", "family": "amorphous insulators on monolayer channels", "design": {"channel": "MoTe2", "host": "Ga", "guest": "Al", "share": 0.2, "nitrogen": 0}, "what": "one periodic stack of amorphous Ga₀.₈Al₀.₂O₁.₅ and monolayer MoTe₂, with two interfaces", "formula": "Al14Ga56Mo12H8O109Te24", "method": "A stack is periodic, with one perfect trigonal prismatic sheet of 12 formula units between the two faces of a film of the insulator. The film was melted and quenched alone by the learned potential PET-MAD, with every mass set to 25 u, and four hydrogens on each face, which extra anions balance (two H₂O in an oxide). Restraints kept it within 21 Å, the anions apart, and each hydrogen on an anion near its face. That potential, with D3's dispersion, laid the sheet on the film and set the stack's height. Then r²SCAN+rVV10 relaxed its atoms for up to about eight steps at Γ, and r²SCAN at one other k-point lined up the sheet and the film's middle by the potentials at their atoms. The insulator's edges are medians over 6 cells of the glass alone, which PET-MAD quenched and r²SCAN relaxed. They are from PBE0 with 1/ε∞ of exact exchange, in one snapshot of PET-MAD's zero-point and 300 K vibrations. The sheet is cut from the 2H crystal, as r²SCAN+rVV10 relaxes that. Its edges are the free sheet's in HSE06, each moved as spin–orbit coupling moves r²SCAN's. The code is our DFT code, but for the crystal, the spin–orbit shifts and the glass's ε∞, which are VASP's.", "check_against_measurements": {"summary": "This method failed its check, against 20 barriers for holes by photoemission on MoS₂ and WS₂ of one or more layers. A change of insulator was 1.31 eV off (root mean square), where 0.5 was allowed and predicting no change gives 1.28. The values were 1.0 eV off, and the worst, one each of TiO₂ and ZnO, 2.5 eV. Three changes of channel on silica were 0.95 eV off, against 0.57. Six conduction edges by internal photoemission were from 0.4 eV too low to 1.4 eV too high. These figures are from before hydrogen was tethered to the anions in the melt. The channel's gap, which the barrier for electrons subtracts, is unchecked, as are the density, the permittivity and the bonds.", "properties": {}}, "caveats": ["The barriers rest on the dipoles of the film's faces, which the potential and the assumed amount of hydrogen set, and the standard errors leave that out. The potential feels no long-range field, and nothing keeps a film unpolarised. So a stack's barriers are for the film's middle, between faces whose own can differ by 2 eV. An insulator that is grown on a sheet may meet it quite differently, and its screening of the sheet's gap isn't included.", "A stack has a gap if r²SCAN gives it over 0.3 eV at its one k-point. The others are averaged in, and the mean is unsound if they are the majority.", "By our own rule, a cell is partly crystallised if its cations' strongest Bragg peak is over half a perfect crystal's. Glassy ones have 0.15 to 0.4 of it, and some lie between.", "The hybrid's gaps of these glasses can miss those of real films by about 2 eV either way. Silica's is 9.9 eV against a measured 8.9 (Afanas'ev and Stesmans, 2000).", "The quick quench leaves defects in some films, such as molecules of water, or silicon with under four anions."], "this_stack": {"electron_barrier_ev": -0.406, "hole_barrier_ev": 4.045, "r2scan_gap_at_one_k_point_ev": 0.872}, "mean_of_all_stacks": {"electron_barrier_ev": -0.2, "hole_barrier_ev": 3.839, "percent_with_a_gap": 93.75}, "partly_crystallised": false, "strongest_bragg_peak_of_the_cations": 0.14, "closest_pair_across_without_hydrogen": {"atoms": "Te–O", "angstrom": 3.04}, "hydrogens_on_no_anion": 0, "quench_ps": 15.0, "structure_from_learned_potential": {"lattice_angstrom": [[12.271, 0.0, 0.0], [-6.135, 10.627, 0.0], [0.0, 0.0, 26.882]], "sites_fractional": [["Mo", 0.1684, 0.6523, 0.0661], ["Te", 0.8358, 0.3198, 0.9979], ["Te", 0.8351, 0.319, 0.1312], ["Mo", 0.3362, 0.9868, 0.0647], ["Te", 0.0034, 0.6529, 0.9984], ["Te", 0.001, 0.6527, 0.1325], ["Mo", 0.1697, 0.1534, 0.0642], ["Te", 0.8362, 0.8196, 0.9982], ["Te", 0.8357, 0.8196, 0.1318], ["Mo", 0.3365, 0.4866, 0.0646], ["Te", 0.0024, 0.1528, 0.9976], ["Te", 0.0041, 0.1533, 0.1318], ["Mo", 0.5027, 0.8192, 0.0651], ["Te", 0.1694, 0.4874, 0.9981], ["Te", 0.1694, 0.4853, 0.1317], ["Mo", 0.5032, 0.3194, 0.0632], ["Te", 0.1696, 0.9858, 0.9975], ["Te", 0.1698, 0.9875, 0.1315], ["Mo", 0.6687, 0.6528, 0.0648], ["Te", 0.336, 0.3201, 0.9972], ["Te", 0.3378, 0.3189, 0.1305], ["Mo", 0.837, 0.9865, 0.0649], ["Te", 0.5021, 0.6535, 0.9978], ["Te", 0.5023, 0.6526, 0.1322], ["Mo", 0.6687, 0.1524, 0.0644], ["Te", 0.3333, 0.8168, 0.9995], ["Te", 0.3369, 0.8211, 0.1322], ["Mo", 0.8356, 0.4866, 0.0647], ["Te", 0.5023, 0.1509, 0.9968], ["Te", 0.5024, 0.154, 0.1307], ["Mo", 0.0027, 0.8198, 0.0651], ["Te", 0.6699, 0.4869, 0.997], ["Te", 0.6677, 0.4852, 0.1313], ["Mo", 0.0028, 0.3195, 0.0646], ["Te", 0.6703, 0.9856, 0.9984], ["Te", 0.6698, 0.9863, 0.1312], ["O", 0.1933, 0.414, 0.7582], ["O", 0.647, 0.7942, 0.8265], ["Ga", 0.9665, 0.107, 0.526], ["O", 0.3774, 0.6687, 0.7808], ["Ga", 0.5145, 0.3707, 0.3464], ["O", 0.123, 0.7595, 0.5597], ["O", 0.6989, 0.2593, 0.7784], ["O", 0.6521, 0.1571, 0.6813], ["O", 0.4366, 0.6145, 0.6936], ["Ga", 0.0102, 0.5879, 0.5345], ["Al", 0.1721, 0.3124, 0.6063], ["Al", 0.5052, 0.7814, 0.4959], ["Ga", 0.9086, 0.46, 0.3718], ["Ga", 0.0694, 0.3182, 0.3693], ["O", 0.8548, 0.9697, 0.2514], ["O", 0.531, 0.8521, 0.6963], ["O", 0.6601, 0.1427, 0.2189], ["Ga", 0.3098, 0.9522, 0.6923], ["O", 0.0798, 0.0476, 0.523], ["O", 0.2992, 0.83, 0.74], ["O", 0.9621, 0.9367, 0.6965], ["Ga", 0.7502, 0.0313, 0.4492], ["O", 0.7522, 0.0908, 0.851], ["O", 0.1292, 0.2212, 0.3935], ["Ga", 0.1236, 0.9714, 0.3615], ["O", 0.1476, 0.8195, 0.6717], ["O", 0.8629, 0.9509, 0.7969], ["O", 0.6015, 0.9712, 0.6002], ["O", 0.4623, 0.4148, 0.4069], ["O", 0.618, 0.9558, 0.4928], ["O", 0.5649, 0.7069, 0.4556], ["O", 0.0373, 0.9652, 0.4202], ["Ga", 0.2605, 0.3604, 0.4996], ["O", 0.7481, 0.6144, 0.7972], ["Ga", 0.5935, 0.0076, 0.7253], ["Al", 0.65, 0.475, 0.6507], ["Ga", 0.1755, 0.5816, 0.3236], ["Ga", 0.2965, 0.2734, 0.4003], ["O", 0.965, 0.531, 0.7579], ["O", 0.2297, 0.6533, 0.386], ["Ga", 0.0415, 0.7172, 0.4454], ["O", 0.2229, 0.2134, 0.8032], ["O", 0.7897, 0.3061, 0.3432], ["O", 0.3436, 0.3446, 0.7079], ["O", 0.4751, 0.5184, 0.7936], ["O", 0.5081, 0.4878, 0.6152], ["Ga", 0.168, 0.541, 0.44], ["O", 0.4061, 0.9733, 0.6355], ["Ga", 0.1731, 0.046, 0.4664], ["O", 0.6377, 0.4797, 0.3082], ["Ga", 0.1635, 0.5522, 0.6322], ["Al", 0.8689, 0.9967, 0.7271], ["O", 0.2474, 0.4566, 0.4516], ["Al", 0.7188, 0.961, 0.8108], ["O", 0.8395, 0.4232, 0.5234], ["O", 0.7059, 0.8246, 0.6308], ["Ga", 0.8275, 0.556, 0.7519], ["O", 0.4251, 0.5674, 0.2798], ["Ga", 0.3042, 0.407, 0.2903], ["O", 0.2744, 0.2318, 0.4691], ["O", 0.5605, 0.8549, 0.2521], ["O", 0.0728, 0.4991, 0.5668], ["Ga", 0.3082, 0.8771, 0.3107], ["O", 0.021, 0.0166, 0.3297], ["Ga", 0.3612, 0.4896, 0.7412], ["O", 0.5314, 0.3065, 0.6619], ["Ga", 0.5668, 0.5561, 0.4441], ["O", 0.4943, 0.2773, 0.7672], ["O", 0.5502, 0.9414, 0.7986], ["Ga", 0.6028, 0.7387, 0.6835], ["O", 0.9337, 0.7054, 0.7221], ["O", 0.4895, 0.1027, 0.8421], ["Ga", 0.5638, 0.0122, 0.2604], ["Al", 0.4309, 0.8441, 0.5999], ["O", 0.9177, 0.6562, 0.4956], ["O", 0.3812, 0.9231, 0.3754], ["O", 0.3004, 0.7252, 0.292], ["O", 0.8179, 0.3275, 0.6148], ["Ga", 0.954, 0.3301, 0.5777], ["O", 0.8692, 0.165, 0.561], ["Ga", 0.5706, 0.0967, 0.6218], ["O", 0.0502, 0.3464, 0.6352], ["O", 0.8477, 0.0725, 0.6656], ["O", 0.1771, 0.4322, 0.3225], ["Ga", 0.8798, 0.4085, 0.675], ["O", 0.4134, 0.9984, 0.2705], ["O", 0.6832, 0.6486, 0.3927], ["Ga", 0.7203, 0.6447, 0.3237], ["O", 0.6574, 0.6619, 0.5481], ["O", 0.6215, 0.3804, 0.8553], ["O", 0.9588, 0.6375, 0.3892], ["O", 0.7417, 0.8164, 0.7264], ["O", 0.8789, 0.7239, 0.299], ["Ga", 0.2502, 0.8772, 0.5176], ["O", 0.2941, 0.2606, 0.5936], ["O", 0.7129, 0.1295, 0.4079], ["Ga", 0.1045, 0.2536, 0.7869], ["O", 0.6759, 0.7734, 0.3154], ["O", 0.6272, 0.4776, 0.4882], ["Ga", 0.9952, 0.6955, 0.3232], ["Ga", 0.4598, 0.7209, 0.2958], ["O", 0.2592, 0.0792, 0.7091], ["Ga", 0.7846, 0.5024, 0.4773], ["O", 0.0157, 0.5558, 0.312], ["O", 0.311, 0.7175, 0.637], ["O", 0.4617, 0.7311, 0.5599], ["O", 0.0234, 0.4214, 0.4024], ["Ga", 0.3997, 0.3332, 0.6465], ["O", 0.9892, 0.3115, 0.8063], ["O", 0.7565, 0.0557, 0.7528], ["Ga", 0.4159, 0.0779, 0.4002], ["Al", 0.0727, 0.4606, 0.7627], ["O", 0.1017, 0.6184, 0.4757], ["Ga", 0.0709, 0.6687, 0.7074], ["O", 0.6919, 0.6195, 0.6788], ["O", 0.5291, 0.2279, 0.367], ["O", 0.9203, 0.1121, 0.4605], ["O", 0.557, 0.5814, 0.8799], ["O", 0.29, 0.0467, 0.5191], ["O", 0.9029, 0.7618, 0.614], ["O", 0.0053, 0.1519, 0.7367], ["Ga", 0.7662, 0.9998, 0.6066], ["Ga", 0.218, 0.1032, 0.5644], ["Ga", 0.5921, 0.4958, 0.8302], ["Ga", 0.3236, 0.218, 0.7537], ["O", 0.84, 0.95, 0.5564], ["O", 0.2734, 0.0918, 0.3948], ["O", 0.5239, 0.131, 0.4548], ["O", 0.1482, 0.8529, 0.3271], ["O", 0.3807, 0.7736, 0.4626], ["Ga", 0.785, 0.7886, 0.5782], ["O", 0.6921, 0.0361, 0.3075], ["O", 0.2269, 0.3225, 0.2338], ["O", 0.927, 0.17, 0.3526], ["Ga", 0.7696, 0.7766, 0.7908], ["O", 0.424, 0.4748, 0.5262], ["O", 0.6775, 0.4491, 0.5864], ["O", 0.4924, 0.7716, 0.3641], ["O", 0.7733, 0.9368, 0.4005], ["Al", 0.725, 0.3417, 0.5691], ["Al", 0.5818, 0.5, 0.5502], ["Ga", 0.9616, 0.0592, 0.3949], ["Ga", 0.4868, 0.6567, 0.8303], ["Ga", 0.3563, 0.7205, 0.7101], ["O", 0.0061, 0.5618, 0.6505], ["Ga", 0.8305, 0.2239, 0.7798], ["O", 0.7454, 0.4337, 0.6991], ["O", 0.9297, 0.3193, 0.7164], ["O", 0.4643, 0.0577, 0.7364], ["Ga", 0.4251, 0.573, 0.5815], ["O", 0.7746, 0.4173, 0.4207], ["Ga", 0.1156, 0.0526, 0.6739], ["O", 0.4038, 0.9113, 0.5419], ["Ga", 0.3962, 0.9494, 0.7938], ["Ga", 0.5379, 0.0507, 0.5107], ["Ga", 0.2854, 0.7001, 0.8277], ["Ga", 0.6418, 0.777, 0.3885], ["O", 0.1539, 0.9936, 0.6161], ["Al", 0.783, 0.1601, 0.3475], ["Ga", 0.8523, 0.7659, 0.6813], ["Ga", 0.0739, 0.8197, 0.6124], ["O", 0.2729, 0.48, 0.6125], ["O", 0.2942, 0.8466, 0.8433], ["O", 0.6011, 0.1824, 0.5601], ["O", 0.3438, 0.3054, 0.3292], ["Ga", 0.6673, 0.253, 0.4046], ["O", 0.1759, 0.8728, 0.4565], ["Al", 0.7131, 0.9109, 0.2821], ["Ga", 0.5887, 0.2464, 0.7173], ["Al", 0.5764, 0.2533, 0.8174], ["O", 0.1044, 0.1871, 0.6504], ["O", 0.1308, 0.558, 0.8224], ["O", 0.1192, 0.2848, 0.5429], ["O", 0.1729, 0.5846, 0.7119], ["Al", 0.985, 0.2192, 0.6803], ["O", 0.4908, 0.9187, 0.9082], ["O", 0.3826, 0.6739, 0.8783], ["Ga", 0.5877, 0.0367, 0.8624], ["Al", 0.3785, 0.7853, 0.3998], ["H", 0.6789, 0.2195, 0.2358], ["H", 0.8984, 0.0577, 0.2432], ["H", 0.9701, 0.9787, 0.2998], ["H", 0.2194, 0.3833, 0.2137], ["H", 0.4325, 0.7556, 0.8954], ["H", 0.0628, 0.5684, 0.8343], ["H", 0.4077, 0.8992, 0.8953], ["H", 0.6243, 0.6403, 0.901]]}, "structure_after_r2scan": {"lattice_angstrom": [[12.271, 0.0, 0.0], [-6.135, 10.627, 0.0], [0.0, 0.0, 26.882]], "sites_fractional": [["Mo", 0.1802, 0.6475, 0.0695], ["Te", 0.8499, 0.3167, 0.0005], ["Te", 0.8485, 0.3163, 0.1343], ["Mo", 0.3479, 0.9828, 0.0677], ["Te", 0.0171, 0.6501, 0.0013], ["Te", 0.0137, 0.6488, 0.1357], ["Mo", 0.1838, 0.1505, 0.0679], ["Te", 0.85, 0.8161, 0.0011], ["Te", 0.8493, 0.8154, 0.1355], ["Mo", 0.3495, 0.4823, 0.0682], ["Te", 0.0162, 0.1494, 0.0011], ["Te", 0.0163, 0.1492, 0.1348], ["Mo", 0.5161, 0.8166, 0.0684], ["Te", 0.1822, 0.483, 0.0017], ["Te", 0.1823, 0.4812, 0.1354], ["Mo", 0.516, 0.3171, 0.0661], ["Te", 0.1819, 0.983, 0.0009], ["Te", 0.183, 0.9836, 0.1352], ["Mo", 0.6834, 0.65, 0.0681], ["Te", 0.3484, 0.3169, 0.0001], ["Te", 0.3523, 0.3165, 0.1346], ["Mo", 0.8504, 0.9821, 0.0681], ["Te", 0.5161, 0.6504, 0.0021], ["Te", 0.5164, 0.6497, 0.1354], ["Mo", 0.6828, 0.15, 0.0672], ["Te", 0.3451, 0.8122, 0.0032], ["Te", 0.3493, 0.8172, 0.1355], ["Mo", 0.8495, 0.4835, 0.0675], ["Te", 0.5153, 0.1484, 1.0], ["Te", 0.5152, 0.151, 0.1331], ["Mo", 0.0162, 0.8163, 0.0683], ["Te", 0.6839, 0.4848, 0.0001], ["Te", 0.6816, 0.4817, 0.1343], ["Mo", 0.0155, 0.3157, 0.0679], ["Te", 0.6843, 0.9822, 0.0014], ["Te", 0.6837, 0.9844, 0.1342], ["O", 0.1902, 0.414, 0.7558], ["O", 0.6429, 0.7952, 0.8244], ["Ga", 0.9636, 0.1083, 0.5246], ["O", 0.3736, 0.6685, 0.7799], ["Ga", 0.5112, 0.371, 0.3453], ["O", 0.1205, 0.7619, 0.5588], ["O", 0.6971, 0.2598, 0.778], ["O", 0.651, 0.1591, 0.6803], ["O", 0.435, 0.6171, 0.6924], ["Ga", 0.009, 0.591, 0.5334], ["Al", 0.1707, 0.315, 0.6051], ["Al", 0.5034, 0.7834, 0.4948], ["Ga", 0.907, 0.4614, 0.3705], ["Ga", 0.0662, 0.3185, 0.3685], ["O", 0.8565, 0.968, 0.2537], ["O", 0.5292, 0.8547, 0.6958], ["O", 0.673, 0.1501, 0.2248], ["Ga", 0.3084, 0.9547, 0.6914], ["O", 0.0775, 0.0495, 0.5217], ["O", 0.2982, 0.832, 0.7384], ["O", 0.9602, 0.9393, 0.6955], ["Ga", 0.7472, 0.032, 0.4473], ["O", 0.7511, 0.098, 0.8471], ["O", 0.127, 0.2232, 0.3935], ["Ga", 0.1216, 0.9728, 0.3599], ["O", 0.1463, 0.8228, 0.6708], ["O", 0.8601, 0.953, 0.7961], ["O", 0.6002, 0.9733, 0.5997], ["O", 0.4601, 0.4145, 0.4064], ["O", 0.6165, 0.9575, 0.492], ["O", 0.5613, 0.707, 0.4548], ["O", 0.0362, 0.9661, 0.4193], ["Ga", 0.259, 0.3608, 0.4984], ["O", 0.7474, 0.6178, 0.7962], ["Ga", 0.5926, 0.0106, 0.7243], ["Al", 0.6464, 0.4762, 0.6499], ["Ga", 0.1736, 0.5823, 0.3223], ["Ga", 0.2942, 0.2733, 0.399], ["O", 0.9632, 0.5338, 0.7554], ["O", 0.227, 0.6531, 0.3852], ["Ga", 0.0394, 0.7195, 0.4442], ["O", 0.2219, 0.2158, 0.8021], ["O", 0.7877, 0.3067, 0.3424], ["O", 0.3449, 0.3484, 0.7074], ["O", 0.4769, 0.5229, 0.7914], ["O", 0.5057, 0.4873, 0.6149], ["Ga", 0.1646, 0.5415, 0.4391], ["O", 0.405, 0.9761, 0.6348], ["Ga", 0.1715, 0.0467, 0.4653], ["O", 0.64, 0.4792, 0.3095], ["Ga", 0.1619, 0.5548, 0.6314], ["Al", 0.8676, 0.9996, 0.7265], ["O", 0.2464, 0.46, 0.4518], ["Al", 0.714, 0.9603, 0.8092], ["O", 0.8381, 0.4255, 0.5224], ["O", 0.7044, 0.8273, 0.6303], ["Ga", 0.8263, 0.5598, 0.751], ["O", 0.4214, 0.5629, 0.2819], ["Ga", 0.2966, 0.403, 0.2885], ["O", 0.2723, 0.2323, 0.468], ["O", 0.5583, 0.853, 0.2515], ["O", 0.0711, 0.502, 0.5658], ["Ga", 0.307, 0.8784, 0.3089], ["O", 0.0163, 0.0157, 0.3298], ["Ga", 0.3597, 0.493, 0.7407], ["O", 0.5291, 0.3069, 0.6612], ["Ga", 0.5639, 0.5567, 0.4431], ["O", 0.4929, 0.2785, 0.7665], ["O", 0.5486, 0.9432, 0.798], ["Ga", 0.6009, 0.7416, 0.6831], ["O", 0.9318, 0.7084, 0.7208], ["O", 0.4881, 0.1042, 0.8411], ["Ga", 0.5646, 0.0122, 0.2597], ["Al", 0.4294, 0.8461, 0.5989], ["O", 0.9155, 0.6579, 0.4943], ["O", 0.3779, 0.9228, 0.3744], ["O", 0.2983, 0.7256, 0.2911], ["O", 0.8175, 0.3313, 0.6143], ["Ga", 0.9524, 0.3327, 0.5767], ["O", 0.8674, 0.1674, 0.5598], ["Ga", 0.5692, 0.099, 0.6209], ["O", 0.049, 0.3484, 0.6335], ["O", 0.8474, 0.0762, 0.6647], ["O", 0.1714, 0.4316, 0.3211], ["Ga", 0.8793, 0.4121, 0.6748], ["O", 0.416, 0.0022, 0.2709], ["O", 0.6816, 0.6492, 0.3925], ["Ga", 0.7191, 0.6448, 0.3234], ["O", 0.6514, 0.6623, 0.549], ["O", 0.6243, 0.3851, 0.8535], ["O", 0.9574, 0.6396, 0.3881], ["O", 0.7401, 0.8185, 0.7258], ["O", 0.8772, 0.7255, 0.299], ["Ga", 0.2488, 0.8785, 0.5167], ["O", 0.2916, 0.2616, 0.5925], ["O", 0.7095, 0.1297, 0.4062], ["Ga", 0.1032, 0.2556, 0.7861], ["O", 0.6725, 0.7706, 0.3148], ["O", 0.6263, 0.4803, 0.4878], ["Ga", 0.9943, 0.6972, 0.3218], ["Ga", 0.4567, 0.7188, 0.2941], ["O", 0.2584, 0.0819, 0.7082], ["Ga", 0.783, 0.504, 0.476], ["O", 0.0135, 0.5567, 0.3116], ["O", 0.3096, 0.7203, 0.6357], ["O", 0.4597, 0.733, 0.5589], ["O", 0.0203, 0.4218, 0.402], ["Ga", 0.3964, 0.3325, 0.6457], ["O", 0.9868, 0.3116, 0.8057], ["O", 0.7546, 0.057, 0.7516], ["Ga", 0.4139, 0.0779, 0.3991], ["Al", 0.0675, 0.4589, 0.7601], ["O", 0.0998, 0.6208, 0.4746], ["Ga", 0.0701, 0.672, 0.7064], ["O", 0.6897, 0.6209, 0.6779], ["O", 0.526, 0.2281, 0.3662], ["O", 0.9172, 0.1129, 0.4593], ["O", 0.5492, 0.5795, 0.8777], ["O", 0.2873, 0.0474, 0.5187], ["O", 0.9003, 0.7637, 0.6131], ["O", 0.0039, 0.1538, 0.736], ["Ga", 0.7652, 0.0028, 0.606], ["Ga", 0.2148, 0.1043, 0.5634], ["Ga", 0.5915, 0.4989, 0.8298], ["Ga", 0.3232, 0.221, 0.7528], ["O", 0.8383, 0.9518, 0.5557], ["O", 0.2713, 0.0925, 0.3936], ["O", 0.52, 0.1302, 0.454], ["O", 0.147, 0.8547, 0.3257], ["O", 0.3792, 0.777, 0.4617], ["Ga", 0.7819, 0.7902, 0.5774], ["O", 0.6879, 0.0294, 0.3088], ["O", 0.2057, 0.2999, 0.2384], ["O", 0.9243, 0.1708, 0.3523], ["Ga", 0.7677, 0.7787, 0.7906], ["O", 0.4219, 0.4746, 0.5257], ["O", 0.6761, 0.4505, 0.5859], ["O", 0.4884, 0.7696, 0.3631], ["O", 0.7708, 0.9357, 0.4], ["Al", 0.7245, 0.344, 0.5682], ["Al", 0.5798, 0.5003, 0.5495], ["Ga", 0.9587, 0.0588, 0.3937], ["Ga", 0.4835, 0.657, 0.8303], ["Ga", 0.3542, 0.7223, 0.7093], ["O", 0.004, 0.5661, 0.6493], ["Ga", 0.8223, 0.2172, 0.787], ["O", 0.7429, 0.4354, 0.6988], ["O", 0.935, 0.3272, 0.7151], ["O", 0.4631, 0.0591, 0.7357], ["Ga", 0.4249, 0.5754, 0.5805], ["O", 0.7731, 0.4185, 0.4197], ["Ga", 0.114, 0.056, 0.6734], ["O", 0.4022, 0.9136, 0.5414], ["Ga", 0.3946, 0.9511, 0.7932], ["Ga", 0.5359, 0.0519, 0.5096], ["Ga", 0.2818, 0.7005, 0.8276], ["Ga", 0.6385, 0.7766, 0.3872], ["O", 0.1495, 0.9957, 0.6152], ["Al", 0.7801, 0.1596, 0.3454], ["Ga", 0.8497, 0.7683, 0.6804], ["Ga", 0.0713, 0.8218, 0.6117], ["O", 0.2719, 0.4824, 0.6114], ["O", 0.2912, 0.8474, 0.8412], ["O", 0.6012, 0.1842, 0.5592], ["O", 0.3416, 0.3055, 0.3285], ["Ga", 0.6667, 0.2551, 0.4019], ["O", 0.174, 0.8742, 0.456], ["Al", 0.7109, 0.9083, 0.2812], ["Ga", 0.5885, 0.2489, 0.7167], ["Al", 0.5747, 0.2555, 0.817], ["O", 0.1053, 0.1924, 0.6506], ["O", 0.1293, 0.5566, 0.8197], ["O", 0.1173, 0.2857, 0.5418], ["O", 0.1714, 0.5861, 0.7097], ["Al", 0.9842, 0.2239, 0.6802], ["O", 0.499, 0.9203, 0.9088], ["O", 0.3784, 0.6743, 0.8773], ["Ga", 0.5845, 0.0379, 0.8623], ["Al", 0.3758, 0.7855, 0.3986], ["H", 0.6588, 0.2188, 0.2327], ["H", 0.895, 0.0467, 0.236], ["H", 0.969, 0.9888, 0.2981], ["H", 0.1516, 0.3285, 0.2248], ["H", 0.4281, 0.7522, 0.8967], ["H", 0.0604, 0.5532, 0.8382], ["H", 0.4137, 0.905, 0.9034], ["H", 0.5857, 0.6098, 0.9101]]}, "definitions": "The barrier for holes is the channel's valence edge less the insulator's, and that for electrons is the insulator's conduction edge less the channel's. By our own rule, the glass's valence edge passes over one filled level for every 20 anions, which in oxides usually puts it 0.2 to 0.7 eV under the highest, and with nitrogen can put it further. Its conduction edge passes over up to as many empty levels that are spread over fewer than ten atoms.", "run_times": ["r²SCAN and HSE06 on the channel in our DFT code, 2 runs (3 to 12 atoms): 17 to 235 s each on 16 vCPUs (AMD EPYC, Intel Xeon).", "melt, quench and vibrations of the glass with PET-MAD, 6 runs (125 atoms): 2,249 to 2,821 s each on 4 vCPUs (AMD EPYC).", "r²SCAN relaxation of the glass in our DFT code, 6 runs (125 atoms): 115 to 425 s each on 16 vCPUs (AMD EPYC, Intel Xeon).", "levels of the glass in our DFT code, once with HSE06 and twice with dielectric-dependent PBE0, 6 runs (125 atoms): 427 to 849 s each on 16 vCPUs (AMD EPYC, Intel Xeon).", "melt and quench of the film with PET-MAD, 16 runs (187 atoms): 1,332 to 4,235 s each on 4 vCPUs (AMD EPYC, Intel Xeon).", "relaxation of the sheet on the film with PET-MAD and D3, 16 runs (223 atoms): 534 to 2,017 s each on 4 vCPUs (AMD EPYC).", "r²SCAN+rVV10 relaxation of the stack in our DFT code, 16 runs (223 atoms): 117 to 391 s each on 16 vCPUs (AMD EPYC, Intel Xeon)."]}